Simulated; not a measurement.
{"formula": "NiRh4", "space_group": "R-3m", "property": "magnetic ground state among collinear orders", "method": {"name": "r²SCAN", "program": "dft", "known_error": "On metals of V to Ni other than oxides and halides in our tests, it told rightly whether a magnet has a net moment or is an antiferromagnet in 82 of 96, made strong magnets' net moments 14% too large on average, and gave moments to 13 of 22 that have no magnetic order. Its competing phases and elements may have used any of our builds. Put on one zero, their energies agreed within 0.13 meV per atom in nine of ten, but about one magnetic run in fifty ended in another state."}, "notes": ["The moments are spins alone, and a site's is that within a sphere whose radius is about 0.4 of its atom's shortest bond.", "A label such as Rh1 counts that element's sites, in the structure's order.", "Moments that are too large can reverse the polarisation's sign, as they do in iron.", "In our tests r²SCAN made most magnetic metals' net moments too large, a few by over half. A weak moment can be several times too large, and even a large one may not be real."], "caution": "Some of these results are doubtful; see the notes after them.", "structure": {"cell": {"a": 2.667, "c": 32.19}, "sites": [["Ni", "3a", 0, 0, 0], ["Rh", "6c", 0, 0, 0.2007], ["Rh", "6c", 0, 0, 0.3972]], "relaxed_in": "r²SCAN", "starting_structure": "a calculated one from the Alexandria database"}, "values": {"magnetic_order": "ferromagnetic", "kind_of_order_is_decided_in_this_method": false, "net_moment_μB_per_formula_unit": 1.18, "magnetisation_T": 0.21, "site_moments_μB": {"Ni": 0.9, "Rh1": -0.08, "Rh2": 0.25}, "spin_polarisation_at_fermi_level_percent": -19, "list_of_orders": [{"order": "parallel spins", "energy_meV_per_magnetic_atom": 0}, {"order": "spins opposed in none of the Ni–Ni pairs at 2.67 Å, none at 4.62 Å and all of the Rh2–Rh2 pairs at 6.62 Å (0.4 μB on Rh)", "energy_meV_per_magnetic_atom": 11.7}, {"order": "spins opposed in 1/3 of the Ni–Ni pairs at 2.67 Å, 2/3 at 4.62 Å and all of the Rh2–Rh2 pairs at 6.62 Å (0.2 μB on only half of the Rh)", "energy_meV_per_magnetic_atom": 41}]}, "ground_state": {"method": "r²SCAN", "program": "dft", "energy_above_hull_meV_per_atom": 30}, "notes_on_the_results": {"notes": ["By their coarse meshes of k-points, the list's energies can be several meV off.", "The polarisation is averaged over about 0.1 eV, and is negative since it favours the minority spin.", "The magnetic order is undecided, since the lowest states are too close to rank with confidence. One of them has opposed spins and no net moment, and the values are for another.", "This is the lowest state found from eight collinear starts. The list's distances and energies, per Ni, are from rougher runs with fewer k-points, on the structure relaxed from parallel spins. With the two compared states relaxed and with the full k-points, the best other state lies 1.4 meV per Ni higher. The list leaves out further states, from +42 up."]}}